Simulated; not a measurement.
{"formula": "C34H24N6O10Zn2", "space_group": "P-1", "property": "Bader charges", "method": {"name": "r²SCAN+rVV10, with Bader's analysis of the density", "program": "our DFT code", "known_error": "In our tests on over 100 crystals, our DFT code's and VASP's mean charges of an element differed by 0.01 e in the median, and by about 0.3 e at most, in perchlorates, where our DFT code's match a calculation with all the electrons."}, "notes": ["Sites are numbered by element in the order of the structure's list, and are given only where an element's atoms differ by 0.05 e or more.", "A Bader charge is not an oxidation state: in a salt it's usually smaller, and in an alloy it also counts how the atoms share the space.", "Our own script averages the atoms' charges, and gives any maximum of the density on a bond between two like atoms of a non-metal or metalloid to those atoms.", "The remaining notes are on the crystal's structure and ground state.", "The gap in r²SCAN+rVV10 is typically 20 to 30% too narrow, by our tests."], "values": {"mean_charges_e": {"N": -1.32, "H": 0.18, "Zn": 1.38, "C": 0.39, "O": -1.26}, "charges_of_unlike_sites_e": {"N1": -1.28, "N2": -1.33, "N3": -1.35, "H1": 0.65, "H2": 0.09, "H3": 0.62, "H4": 0.11, "H5": 0.09, "H6": 0.11, "H7": 0.12, "H8": 0.09, "H9": 0.08, "H10": 0.11, "H11": 0.08, "H12": 0.05, "C1": 1.71, "C2": -0.01, "C3": -0.03, "C4": -0.01, "C5": 0.58, "C6": 0.6, "C7": 0.55, "C8": 0.52, "C9": 0.0, "C10": -0.01, "C11": -0.01, "C12": 0.53, "C13": 0.55, "C14": -0.02, "C15": 0.0, "C16": -0.03, "C17": 1.73}, "mean_basin_volumes_Å3": {"N": 14.7, "H": 5.4, "Zn": 9.6, "C": 9.3, "O": 16.9}}, "structure": {"cell": {"a": 7.908, "b": 9.066, "c": 11.664, "alpha": 66.4, "beta": 84.01, "gamma": 77.38}, "sites": [["N", "2i", 0.246, 0.4636, 0.0128], ["N", "2i", 0.2411, 0.715, 0.3054], ["N", "2i", 0.2611, 0.2806, 0.6799], ["H", "2i", 0.0336, 0.8025, 0.5349], ["H", "2i", 0.0667, 0.1511, 0.0266], ["H", "2i", 0.1031, 0.7383, 0.4265], ["H", "2i", 0.0728, 0.3437, 0.3038], ["H", "2i", 0.1515, 0.5027, 0.3496], ["H", "2i", 0.1739, 0.1521, 0.8558], ["H", "2i", 0.3353, 0.6007, 0.7983], ["H", "2i", 0.345, 0.4247, 0.5061], ["H", "2i", 0.3347, 0.93, 0.2452], ["H", "2i", 0.3338, 0.7244, 0.971], ["H", "2i", 0.3948, 0.6396, 0.5755], ["H", "2i", 0.3927, 0.9472, 0.0264], ["Zn", "2i", 0.2191, 0.1112, 0.6156], ["C", "2i", 0.0447, 0.8863, 0.7383], ["C", "2i", 0.0621, 0.2324, 0.1753], ["C", "2i", 0.1086, 0.2361, 0.056], ["C", "2i", 0.1098, 0.3449, 0.2119], ["C", "2i", 0.2017, 0.3543, 0.9771], ["C", "2i", 0.2005, 0.4607, 0.1269], ["C", "2i", 0.2077, 0.5973, 0.275], ["C", "2i", 0.2241, 0.2617, 0.799], ["C", "2i", 0.2482, 0.374, 0.8465], ["C", "2i", 0.2413, 0.5925, 0.1564], ["C", "2i", 0.3142, 0.5111, 0.7646], ["C", "2i", 0.3208, 0.4139, 0.6019], ["C", "2i", 0.3086, 0.8364, 0.2174], ["C", "2i", 0.309, 0.7218, 0.0648], ["C", "2i", 0.3487, 0.5318, 0.6412], ["C", "2i", 0.3423, 0.8447, 0.096], ["C", "2i", 0.4718, 0.0731, 0.4371], ["O", "2i", -0.0025, 0.2512, 0.5165], ["O", "2i", 0.0849, 0.8885, 0.6305], ["O", "2i", 0.0921, 0.9822, 0.7777], ["O", "2i", 0.3441, 0.1805, 0.4429], ["O", "2i", 0.4426, 0.9273, 0.6593]], "relaxed_in": "r²SCAN+rVV10", "starting_structure": "a measured one from the Crystallography Open Database"}, "ground_state": {"method": "r²SCAN+rVV10", "program": "our DFT code", "energy_above_hull_meV_per_atom": 199, "magnetic_order": "none"}, "notes_on_the_results": {"notes": ["The basins leave out 3% of the cell, where the density is under 0.001 electrons per bohr³.", "The remaining notes are on the crystal's structure and ground state.", "Its volume ends 6% smaller than in the measured structure from which it began. The calculation leaves out thermal and zero-point expansion."]}, "run_times": {"this_property": ["Our DFT code, r²SCAN+rVV10 single point with Bader charges (76 atoms, 60 k-points): 60 s on 16 vCPUs (AMD EPYC)."]}}